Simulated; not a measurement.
{"formula": "SrSnSb", "space_group": "Cmcm", "property": "Bader charges", "method": {"name": "r²SCAN+rVV10, with Bader's analysis of the density", "program": "our DFT code", "known_error": "In our tests on over 100 crystals, our DFT code's and VASP's mean charges of an element differed by 0.01 e in the median, and by about 0.3 e at most, in perchlorates, where our DFT code's match a calculation with all the electrons."}, "notes": ["A Bader charge is not an oxidation state: in a salt it's usually smaller, and in an alloy it also counts how the atoms share the space.", "Our own script averages the atoms' charges, and gives any maximum of the density on a bond between two like atoms of a non-metal or metalloid to those atoms.", "Electrons between the atoms, as in an electride, count as an atom's unless the density has a maximum there.", "The values leave out spin–orbit coupling."], "caution": "The crystal's structure or ground state is in some doubt; see the notes after the results.", "structure": {"cell": {"a": 4.185, "b": 17.668, "c": 5.517}, "sites": [["Sr", "4c", 0, 0.1655, 0.25], ["Sn", "4c", 0, 0.9693, 0.25], ["Sb", "4c", 0, 0.353, 0.25]], "relaxed_in": "r²SCAN+rVV10", "starting_structure": "a calculated one from the Alexandria database"}, "values": {"mean_charges_e": {"Sr": 1.37, "Sn": -0.08, "Sb": -1.29}, "mean_basin_volumes_Å3": {"Sr": 22.1, "Sn": 32.4, "Sb": 47.5}}, "ground_state": {"method": "r²SCAN+rVV10", "program": "our DFT code", "energy_above_hull_meV_per_atom": 118, "magnetic_order": "none"}, "notes_on_the_results": {"notes": ["The remaining notes are on the crystal's structure and ground state.", "Another structure of this formula, one built by analogy with a form of SrSnP, in space group P4/nmm, lies 50 meV per atom below the crystal."]}, "run_times": {"this_property": ["Our DFT code, r²SCAN+rVV10 single point with Bader charges (6 atoms, 450 k-points): 50 s on 4 vCPUs (Intel Xeon)."]}}